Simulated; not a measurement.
{"material": "amorphous MgAl₂O₄", "defect": "interstitial Na", "method": "These results are calculated by density functional theory, in the hybrid HSE06 unless a key names another functional. The film is modelled by 6 periodic cells, with no surface, which were chosen from 8 for a low energy and a wide gap. First the learned potential PET-MAD-S 1.6 quenched them from the melt at about 60 K/ps, with springs to keep hot anions from pairing. r²SCAN then aged each by keeping whichever of over 100 local disturbances lowered it, and r²SCAN+rVV10 relaxed it to zero stress. Plain r²SCAN then relaxed its atoms once more. Each site is a random hollow of a cell. The film only relaxes about the defect, and isn't melted or annealed with it, so an impurity that was there during growth may be bonded otherwise. The search can move the defect by a bond or more, and to another place at each charge. Our plane-wave PAW DFT code relaxed each charge at fixed volume and spin, first in r²SCAN (500 eV) from distorted starts and from the neighbouring charges' structures, and then in HSE06 (450 eV) from the best of those, at the k-point (¼, ¼, ¼), with Γ too for the band edges. Spin–orbit coupling and zero-point motion are left out. Charged cells have Kumagai and Oba's correction, and vertical levels that of Gake et al., both in our own code, with the film's dielectric constants from perturbation theory in r²SCAN, at Γ in one to three of its cells.", "known_error": "In our tests, mostly on vacancies, H and main-group guests in oxides and nitrides, a site's thermodynamic level in HSE06 moved by 0.05 eV in VASP at the same structures (root mean square), by 0.2 in a cell four times as large, and by 0.2 with 60% more starts, which moved a mean of six sites by 0.1. Most hardly moved, and a few by 1 eV or more. Those starts moved HSE06's vertical levels by 0.4 eV, and formation energies in both HSE06 and r²SCAN by 0.2, apart from two sites in Si₃N₄. Where we compared them, HSE06's gaps of such cells lay from about 1.5 eV under measured ones (SiO₂ and AlN) to about 1 over (Nb₂O₅), so whether a level near an edge is in a real film's gap isn't settled.", "check_against_measurements": "In HSE06, eleven vertical levels in amorphous oxides were 0.9 eV from measured absorption, photoemission and detrapping energies (root mean square), which misses our bar of 0.6, though an absorption also has the attraction that these leave out. The error in a change was 1.2 eV, against 2.1 for predicting none. HSE06's thermodynamic levels in two silicate glasses failed against redox potentials in melts: under 80% of pairs were in order, and changes were worse than predicting none. A melt compensates each charge and these cells don't, and the errors follow the defect's charge, by about 1 eV for each unit.", "definitions": "A level is the Fermi level at which two relaxed charges are equal in energy, whatever barrier lies between them. A vertical level keeps the atoms of its first charge, and has no attraction between electron and hole. Each method's edges are its own highest filled and lowest empty levels of the same cell with nothing added. They can be tail states, and they and the film's own traps can lie on the miscoordinated atoms that a fast quench leaves. U is the level at which a charge gains an electron less that at which it loses one. It is given only at sites where every carrier is on or beside the defect, and the spin on the Na changes in both steps with no bond between anions made or broken, so its mean needn't be the difference of the mean levels. A carrier counts as spread if under about half of it lies in a sphere of 15 atoms' volume. So small a cell can't hold a shallow, hydrogen-like state. A state with no unpaired electron is spin-restricted. Each method has its own state of each charge, which is the lowest that it found, except that one with a spread carrier has to be 0.7 eV lower to count, and one with a carrier trapped elsewhere 0.5 eV. Charges that weren't tried can be lower, as the film itself can trap further carriers. A bond is any contact within 0.45 Å of the covalent radii's sum that no third atom bridges at over 80°. Formation energies have the Fermi level at the method's own valence edge, and exchange atoms with bcc Na. They leave out what the glass itself gained, where undoing the defect shows a gain. If the Na held all the change, its formal valence would be the charge. An atom's spin or share is that in its Voronoi cell.", "charges_tried": ["+1", "0"], "site": "1 of 6", "place_angstrom": [1.21, 6.26, 7.49], "the_host_cells_atoms_by_number_of_bonds_in_r2scan": {"Al": {"4": 15, "5": 14, "6": 1}, "Mg": {"4": 8, "5": 6, "6": 1}, "O": {"2": 1, "3": 34, "4": 25}}, "structure_before_relaxing_made_from_the_r2scan_host": {"lattice_angstrom": [[10.447, 0.019, -0.04], [0.021, 10.266, 0.181], [-0.04, 0.179, 10.483]], "positions_angstrom": {"Al1": [1.26, 9.81, 3.85], "Al2": [0.5, 5.47, 6.06], "Al3": [0.88, 9.59, 0.73], "Al4": [9.5, 1.02, 5.87], "Al5": [7.28, 7.59, 9.92], "Al6": [8.82, 6.41, 8.09], "Al7": [5.81, 3.59, 3.94], "Al8": [3.01, 1.25, 1.59], "Al9": [2.69, 9.31, 6.82], "Al10": [2.61, 4.46, 4.42], "Al11": [8.78, 2.96, 1.05], "Al12": [8.59, 1.31, 3.38], "Al13": [6.08, 1.05, 8.55], "Al14": [-0.02, 8.35, 6.32], "Al15": [10.11, 1.51, 8.99], "Al16": [6.67, 5.59, 6.21], "Al17": [2.53, 4.34, 1.5], "Al18": [4.44, 6.99, 9.82], "Al19": [10.18, 4.74, 2.85], "Al20": [4.85, 5.85, 2.76], "Al21": [2.59, 7.57, 1.63], "Al22": [6.97, 7.8, 2.28], "Al23": [10.04, 7.88, 3.13], "Al24": [8.16, 9.79, 7.99], "Al25": [4.93, 3.29, 6.98], "Al26": [8.31, 9.95, 0.69], "Al27": [6.52, 5.01, 0.51], "Al28": [3.02, 1.26, 8.93], "Al29": [1.56, 2.87, 6.96], "Al30": [5.95, 0.3, 2.87], "Mg31": [8.68, 3.75, 5.47], "Mg32": [3.55, 6.3, 6.71], "Mg33": [9.9, 6.55, 0.6], "Mg34": [7.75, 8.5, 5.01], "Mg35": [5.0, 9.57, 0.45], "Mg36": [0.29, 4.43, 9.39], "Mg37": [1.4, 7.34, 9.02], "Mg38": [5.56, 8.5, 7.25], "Mg39": [3.33, 4.59, 9.17], "Mg40": [4.09, 8.54, 4.29], "Mg41": [5.49, 2.54, 1.22], "Mg42": [0.75, 2.35, 4.04], "Mg43": [7.63, 3.83, 8.84], "Mg44": [6.4, 1.0, 5.35], "Mg45": [3.48, 1.31, 4.71], "O46": [8.1, 4.94, 7.19], "O47": [8.33, 7.61, 3.38], "O48": [6.29, 2.11, 3.04], "O49": [1.29, 7.9, 0.38], "O50": [3.16, 6.56, 8.63], "O51": [5.9, 4.55, 2.19], "O52": [6.51, 10.25, 7.29], "O53": [3.9, 7.97, 0.52], "O54": [0.26, 6.43, 2.46], "O55": [2.41, 2.96, 5.32], "O56": [3.41, 2.98, 7.92], "O57": [8.26, 8.09, 8.47], "O58": [1.31, 1.8, 8.44], "O59": [5.7, 8.05, 9.17], "O60": [10.15, 0.65, 4.17], "O61": [3.54, 2.92, 1.36], "O62": [8.13, 1.91, 5.16], "O63": [8.53, 8.11, 0.65], "O64": [0.98, 4.48, 7.48], "O65": [10.07, 4.85, 4.65], "O66": [2.24, 0.46, 0.18], "O67": [4.96, 10.26, 4.51], "O68": [8.47, 1.17, 1.51], "O69": [6.98, 4.56, 4.82], "O70": [6.47, 6.74, 0.97], "O71": [3.47, 0.06, 7.75], "O72": [7.61, 5.84, 9.54], "O73": [6.65, 9.45, 1.67], "O74": [9.95, 10.44, 10.28], "O75": [6.72, 7.32, 6.18], "O76": [9.02, 9.45, 6.33], "O77": [9.4, 4.67, 1.2], "O78": [1.54, 4.07, 2.99], "O79": [4.29, 4.69, 4.03], "O80": [7.11, 3.31, 0.3], "O81": [9.12, 1.01, 7.67], "O82": [9.45, 2.94, 2.91], "O83": [1.84, 4.65, 10.42], "O84": [4.72, 1.17, 9.65], "O85": [0.08, 2.43, 6.05], "O86": [3.9, 8.13, 6.25], "O87": [7.34, 0.18, 9.45], "O88": [1.24, 8.59, 7.5], "O89": [9.44, 2.98, 9.72], "O90": [2.2, 10.16, 5.4], "O91": [4.61, 0.6, 1.73], "O92": [6.28, 2.67, 7.94], "O93": [7.46, 10.18, 4.02], "O94": [10.21, 6.29, 9.2], "O95": [5.47, 7.4, 3.31], "O96": [2.14, 5.79, 5.45], "O97": [2.59, 8.63, 3.02], "O98": [5.09, 2.52, 5.4], "O99": [3.23, 5.92, 1.98], "O100": [0.41, 8.31, 4.65], "O101": [2.06, 1.15, 3.04], "O102": [4.9, 5.28, 10.12], "O103": [0.18, 9.35, 2.34], "O104": [5.09, 5.05, 6.88], "O105": [9.89, 6.76, 6.63], "Na106": [1.21, 6.26, 7.49]}}, "gap_in_hse06_ev": 5.34, "gap_in_r2scan_ev": 4.27, "levels": [{"charges": "+1/0", "above_valence_edge_in_hse06_ev": 5.42, "below_conduction_edge_in_hse06_ev": -0.08, "above_valence_edge_in_r2scan_ev": 4.54, "notes_on_hse06": ["Here it lies above the conduction edge, so charge 0 is at best metastable.", "Here a carrier lies mainly on the film's atoms beyond the defect's first neighbours at charge 0, in a trap that the film has anyway or that the defect made."]}], "states_in_hse06": [{"charge": "+1", "unpaired_electrons": 0, "lowest_of_the_charges_tried_at_fermi_levels": "throughout the gap", "formation_energy_in_r2scan_ev": -1.66, "correction_included_in_hse06_ev": 0.32, "bonds_of_the_added_Na": "O at 2.04, O at 2.17, O at 2.22, O at 2.37, O at 2.50, O at 2.69, O at 2.71 Å", "unpaired_electrons_tried_in_either_method": [0], "starts": {"HSE06": 3, "r²SCAN": 7}, "largest_force_ev_per_angstrom": 0.021, "relaxed_positions_of_atoms_that_moved_over_0.15_angstrom": {"Al18": [4.62, 6.94, 9.98], "Mg36": [0.31, 4.25, 9.36], "Mg37": [2.56, 8.58, 9.31], "O50": [3.36, 6.73, 8.66], "O70": [6.29, 6.76, 0.93], "O71": [3.19, -0.18, 8.02], "O72": [7.38, 5.85, 9.5], "O77": [9.14, 4.72, 1.35], "O94": [9.88, 5.94, 9.31], "Na106": [1.19, 6.62, 8.58]}}, {"charge": "0", "unpaired_electrons": 1, "carriers": "some trapped elsewhere in the film", "formation_energy_in_r2scan_ev": 2.89, "bonds_of_the_added_Na": "O at 2.06, O at 2.13, O at 2.29, O at 2.39, O at 2.60, O at 2.61, O at 2.70 Å", "atoms_with_most_spin": [{"atom": "Al28", "spin": 0.26, "from_the_added_atom_angstrom": 5.4, "bonds": "O at 1.79, O at 1.85, O at 1.92, O at 2.01, O at 2.09 Å"}, {"atom": "Mg39", "spin": 0.2, "from_the_added_atom_angstrom": 3.4, "bonds": "O at 1.94, O at 1.97, O at 2.13 Å"}], "other_minima": [{"uncorrected_energy_over_this_in_hse06_ev": 0.08, "unpaired_electrons": 1, "carriers": "some spread over the cell"}, {"uncorrected_energy_over_this_in_hse06_ev": 0.1, "unpaired_electrons": 1}], "unpaired_electrons_tried_in_either_method": [1], "starts": {"HSE06": 3, "r²SCAN": 14}, "largest_force_ev_per_angstrom": 0.022, "relaxed_positions_of_atoms_that_moved_over_0.15_angstrom": {"Al18": [4.58, 6.95, 9.9], "Mg36": [0.35, 4.21, 9.35], "Mg37": [2.54, 8.66, 9.33], "Mg39": [3.43, 4.12, 9.48], "O50": [3.38, 6.92, 8.61], "O56": [3.4, 2.9, 7.74], "O61": [3.51, 3.03, 1.52], "O71": [3.13, -0.12, 8.0], "O72": [7.4, 5.84, 9.5], "O77": [9.1, 4.72, 1.36], "O84": [4.75, 1.02, 9.48], "O91": [4.64, 0.7, 1.62], "O94": [9.92, 5.92, 9.31], "Na106": [1.28, 6.55, 8.62]}}]}